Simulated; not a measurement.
{"material": "Al0.75Sc0.25N with Mg on 8.33% of the cation sites and Zr on 8.33% of the cation sites, stress-free", "wanted": "its permittivity, stiffness and piezoelectric constants", "series": ["Wurtzites with 4 Mg on cation sites and 4 Zr on cation sites, in a cell of 48 formula units, stress-free: the host changes", "Al0.75Sc0.25N with 4 Mg on cation sites and 4 X on cation sites, in a cell of 48 formula units, stress-free: the element X changes", "Al0.75Sc0.25N with n Mg on cation sites and n Zr on cation sites, in a cell of 48 formula units, stress-free: the number n changes", "Al0.75Sc0.25N with 4 X on cation sites and 4 Zr on cation sites, in a cell of 48 formula units, stress-free: the element X changes"], "method": "Plane-wave PAW DFT in our DFT code, at 0 K, in a neutral periodic cell of 48 formula units, Al28Sc12Zr4Mg4N48, with a smooth cutoff centred at 570 eV (510 in HSE06). Structures were searched with the learned potential PET-MAD, and relaxed on the forces of r²SCAN+rVV10. The cations are in one fixed quasi-random arrangement. The cell's a and c are relaxed, and it keeps its hexagonal shape. Values in r²SCAN, PBEsol, LDA and HSE06 are each relaxed again in that functional, on its own lattice. Gaps are between the last filled and the first empty level on four k-points that include Γ, after a search for lower electronic states. Optical permittivities and Born charges are by perturbation theory, on k-points that our DFT code refines. The ions' harmonic response, the stiffness and the Berry phases are by finite differences on the k-point (¼, ¼, ¼), and in HSE06 on those four points.", "definitions": "Permittivities are relative and at fixed strain, stiffnesses are at fixed field, and piezoelectric constants are the proper ones. All are those of one domain, with no part from moving walls, hopping defects or a change of phase. Axis 3 is c, from a cation to the anion that it bonds along c, and the tensors are averaged about it. d33f = e33/C33 and e31f = e31 − e33·C13/C33 are a clamped film's, kt² = e33²/(e33² + ε₀·ε33·C33), and the sound speed is the longitudinal one at open circuit. The effective polar frequency is that at which one vibration with all the Born charges' strength would give the ions' part of the permittivity. The shifts are means along axis 3, for a field or a strain along it, and linearity is tested only there. Coordinations are Hoppe's effective ones.", "known_errors": ["Mean errors of r²SCAN+rVV10 against measurements at room temperature, with marks that were set beforehand: undoped wurtzites' stiffness, 5% on 15 values (mark 10%); undoped wurtzites' piezoelectric constants, 17% on 6 values (mark 20%); undoped wurtzites' static permittivity, 8% on 5 values (mark 15%); AlScN's stiffness, 5% on 14 values (mark 10%) and 8% on 6 changes with doping (mark 50%); AlScN's piezoelectric constants e, 10% on 11 values (mark 20%) and 22% on 2 changes with doping (mark 50%); AlScN's piezoelectric constants d, 13% on 7 values (mark 30%); d33 in wurtzite alloys other than AlScN, 57% on 4 values (mark 30%), which misses; their gain in d33, 37% on 6 changes with doping (mark 50%); AlN alloys' coupling, 36% on 7 values (mark 30%) and 65% on 2 changes with doping (mark 50%), which misses; AlN alloys' sound speed, 6% on 5 values (mark 7%) and 20% on 3 changes with doping (mark 50%); AlN alloys' static permittivity, 19% on 8 values (mark 20%); wurtzites' optical permittivity, 12% on 11 values (mark 10%) and 37% on 5 changes with doping (mark 50%), which misses.", "For AlN and its alloys alone, the sizes were off by these amounts: static permittivity −35 to +15% (9 values); constants e −13 to +24% (14 values); constants d −22 to +28% (9 values); coupling −4 to +94% (7 values); stiffness −16 to +14% (19 values); optical permittivity −6 to −3% (3 values).", "Most alloys' measured values are films' or resonators', and laboratories differ by up to about half, so that error may not all be the method's. Strained films, GaN's piezoelectric constants and hosts other than AlN, GaN and ZnO weren't checked against measurements.", "Against denser k-meshes, in three alloys, the semilocal permittivities, stiffnesses and e33 moved by 0.2% at most, and the shears' e by under 2%.", "In 8 polar cells VASP, along our DFT code's patterns of shifts, differed on average by 12.6% in the ions' part of ε33, 1.2% in e33 and 0.3% in C33.", "In 12 nitride alloys, the standard deviation between two or three quasi-random arrangements was 0 to 8% in e33, 1 to 12% in d33f and 0 to 5% in ε33."], "phases": {"wurtzite": {"static_permittivity_33": {"r²SCAN+rVV10": 14.07, "r²SCAN": 14.01, "PBEsol": 15.39, "LDA": 15.29, "HSE06": 13.98}, "static_permittivity_11": {"r²SCAN+rVV10": 9.72, "r²SCAN": 9.76, "PBEsol": 10.3, "LDA": 10.11, "HSE06": 9.53}, "optical_permittivity_33": {"r²SCAN+rVV10": 5.4, "r²SCAN": 5.37, "PBEsol": 5.96, "LDA": 5.91, "HSE06": 5.12}, "optical_permittivity_11": {"r²SCAN+rVV10": 5.12, "r²SCAN": 5.1, "PBEsol": 5.59, "LDA": 5.55, "HSE06": 4.86}, "e33_C_per_m2": {"r²SCAN+rVV10": 2.75, "r²SCAN": 2.63, "PBEsol": 3.02, "LDA": 3.22, "HSE06": 2.78}, "e31_C_per_m2": {"r²SCAN+rVV10": -0.76, "r²SCAN": -0.72, "PBEsol": -0.79, "LDA": -0.85, "HSE06": -0.74}, "e15_C_per_m2": {"r²SCAN+rVV10": -0.26, "r²SCAN": -0.25, "PBEsol": -0.26, "LDA": -0.26, "HSE06": -0.25}, "d33_pm_per_V": {"r²SCAN+rVV10": 29.6, "r²SCAN": 26.4, "PBEsol": 44.1, "LDA": 51.2, "HSE06": 30.0}, "d31_pm_per_V": {"r²SCAN+rVV10": -10.6, "r²SCAN": -9.5, "PBEsol": -15.6, "LDA": -17.9, "HSE06": -10.7}, "d15_pm_per_V": {"r²SCAN+rVV10": -2.6, "r²SCAN": -2.5, "PBEsol": -2.7, "LDA": -2.7, "HSE06": -2.4}, "d33f_pm_per_V": {"r²SCAN+rVV10": 14.59, "r²SCAN": 13.63, "PBEsol": 18.74, "LDA": 19.97, "HSE06": 14.88}, "e31f_C_per_m2": {"r²SCAN+rVV10": -2.69, "r²SCAN": -2.48, "PBEsol": -3.25, "LDA": -3.64, "HSE06": -2.7}, "thickness_coupling_kt2_percent": {"r²SCAN+rVV10": 24.4, "r²SCAN": 22.4, "PBEsol": 29.3, "LDA": 32.2, "HSE06": 25.0}, "C33_GPa": {"r²SCAN+rVV10": 189, "r²SCAN": 193, "PBEsol": 161, "LDA": 161, "HSE06": 187}, "C11_GPa": {"r²SCAN+rVV10": 293, "r²SCAN": 292, "PBEsol": 278, "LDA": 292, "HSE06": 295}, "C12_GPa": {"r²SCAN+rVV10": 147, "r²SCAN": 142, "PBEsol": 145, "LDA": 156, "HSE06": 145}, "C13_GPa": {"r²SCAN+rVV10": 133, "r²SCAN": 129, "PBEsol": 131, "LDA": 140, "HSE06": 132}, "C44_GPa": {"r²SCAN+rVV10": 99, "r²SCAN": 98, "PBEsol": 94, "LDA": 99, "HSE06": 101}, "sound_speed_along_c_km_per_s": {"r²SCAN+rVV10": 8.37, "r²SCAN": 8.38, "PBEsol": 7.99, "LDA": 8.05, "HSE06": 8.36}, "gap_eV": {"r²SCAN+rVV10": 2.61, "r²SCAN": 2.63, "PBEsol": 2.27, "LDA": 2.24, "HSE06": 3.5}, "lattice_constants_A": {"r²SCAN+rVV10": [3.301, 4.995], "r²SCAN": [3.303, 5.017], "PBEsol": [3.311, 4.961], "LDA": [3.289, 4.9], "HSE06": [3.303, 4.992]}, "what_explains_them_in_r²SCAN+rVV10": {"c_over_a": 1.513, "mean_u": 0.3985, "least_and_most_buckling_of_a_column_A": [0.32, 0.64], "volume_per_cation_site_A3": 23.57, "density_g_per_cm3": 3.566, "by_element": {"Al": {"coordination": 3.9, "bond_A": 1.906, "bader_charge_e": 2.49, "born_charge_11_33_e": [2.64, 2.77], "shift_against_N_pm_per_MV_per_cm": 0.3, "shift_against_N_pm_per_percent_of_strain": 1.17}, "Zr": {"coordination": 4.0, "bond_A": 2.06, "bader_charge_e": 2.29, "born_charge_11_33_e": [3.84, 4.26], "shift_against_N_pm_per_MV_per_cm": 0.45, "shift_against_N_pm_per_percent_of_strain": 1.98}, "Sc": {"coordination": 4.0, "bond_A": 2.085, "bader_charge_e": 1.89, "born_charge_11_33_e": [3.01, 3.31], "shift_against_N_pm_per_MV_per_cm": 0.49, "shift_against_N_pm_per_percent_of_strain": 2.3}, "Mg": {"coordination": 3.9, "bond_A": 2.073, "bader_charge_e": 1.7, "born_charge_11_33_e": [1.89, 2.04], "shift_against_N_pm_per_MV_per_cm": 0.35, "shift_against_N_pm_per_percent_of_strain": 1.63}, "N": {"coordination": 3.7, "bond_A": 1.959, "bader_charge_e": -2.26, "born_charge_11_33_e": [-2.77, -2.97]}}, "largest_shear_stress_that_the_held_shape_leaves_GPa": 0.3, "effective_polar_frequency_11_33_per_cm": [599, 465], "ions'_part_of_the_permittivity_33": {"linear": 8.67, "between fields of ±1 MV/cm": 8.65}, "with_the_ions_clamped": {"e33_C_per_m2": -0.48, "C33_GPa": 351}, "ions'_part_of_e33_C_per_m2": {"linear": 3.24, "between strains of ±0.5%": 3.24}}}}, "changes": {"from": "AlN with Sc on 25% of the cation sites, stress-free", "the wurtzite phase's static permittivity along c": {"r²SCAN+rVV10": 2.1, "r²SCAN": 2.03, "PBEsol": 2.59, "LDA": 2.71, "HSE06": 2.12, "methods_agree_on_the_sign": "yes"}, "the wurtzite phase's e33, in C/m²": {"r²SCAN+rVV10": 0.5, "r²SCAN": 0.46, "PBEsol": 0.66, "LDA": 0.73, "HSE06": 0.51, "methods_agree_on_the_sign": "yes"}, "the wurtzite phase's d33 with its plane clamped, in pm/V": {"r²SCAN+rVV10": 5.53, "r²SCAN": 4.97, "PBEsol": 8.19, "LDA": 9.13, "HSE06": 5.68, "methods_agree_on_the_sign": "yes"}, "the wurtzite phase's thickness coupling kt², in %": {"r²SCAN+rVV10": 8.3, "r²SCAN": 7.4, "PBEsol": 11.3, "LDA": 12.7, "HSE06": 8.4, "methods_agree_on_the_sign": "yes"}, "the wurtzite phase's C33, in GPa": {"r²SCAN+rVV10": -59, "r²SCAN": -58, "PBEsol": -63, "LDA": -69, "HSE06": -59, "methods_agree_on_the_sign": "yes"}}, "r²SCAN+rVV10_structure_of_the_wurtzite_phase": {"cell_A": [[9.903, 0.0, 0.0], [0.0, 11.435, 0.0], [0.0, 0.0, 9.99]], "fractional_positions": {"Al": "0.0005 0.0011 0.0036; 0.1617 0.2472 0.0146; 0.9916 0.1574 0.2478; 0.1629 0.4161 0.2459; 0.9904 0.9948 0.5008; 0.9948 0.1561 0.7573; 0.9978 0.5003 0.0099; 0.1567 0.9210 0.2580; 0.9974 0.5092 0.4974; 0.1560 0.7542 0.5063; 0.9953 0.6754 0.7514; 0.1595 0.9212 0.7488; 0.3397 0.1684 0.2573; 0.5045 0.4074 0.2606; 0.5146 0.2475 0.5015; 0.3381 0.4980 0.0175; 0.5004 0.7522 0.0038; 0.5079 0.9213 0.2555; 0.5021 0.7542 0.4994; 0.5002 0.9199 0.7526; 0.8394 0.2441 0.0048; 0.6682 0.1615 0.2561; 0.8285 0.2415 0.4995; 0.6737 0.1566 0.7523; 0.8364 0.7537 0.0060; 0.8345 0.9211 0.2540; 0.6692 0.4980 0.4947; 0.8413 0.9197 0.7539", "Zr": "0.1565 0.2477 0.4811; 0.1650 0.4178 0.7575; 0.8379 0.4070 0.7429; 0.6730 0.6773 0.7435", "Sc": "0.1569 0.7535 0.9902; 0.3268 0.9986 0.0082; 0.5028 0.2521 0.9997; 0.3363 0.9900 0.4830; 0.3317 0.1600 0.7415; 0.4997 0.4122 0.7412; 0.3295 0.6790 0.2424; 0.3340 0.5061 0.4762; 0.3322 0.6748 0.7435; 0.6725 0.9951 0.9878; 0.8354 0.4097 0.2505; 0.6666 0.6711 0.2492", "Mg": "0.0020 0.6732 0.2524; 0.6732 0.9989 0.5030; 0.6652 0.5017 0.0034; 0.8393 0.7550 0.4914", "N": "0.0013 0.0023 0.1923; 0.1639 0.2457 0.2124; 0.9833 0.1572 0.4381; 0.1496 0.4213 0.4409; 0.9995 0.0025 0.6931; 0.1453 0.2461 0.6917; 0.0022 0.1667 0.9489; 0.1681 0.4159 0.9662; 0.0094 0.4963 0.1942; 0.1657 0.7708 0.1907; 0.0119 0.6624 0.4561; 0.1483 0.9136 0.4476; 0.0019 0.5137 0.6929; 0.1525 0.7596 0.7058; 0.9825 0.6549 0.9420; 0.1539 0.9280 0.9361; 0.3316 0.0048 0.2251; 0.5017 0.2461 0.2091; 0.3460 0.1765 0.4528; 0.5130 0.4087 0.4555; 0.3313 0.9866 0.6986; 0.5164 0.2363 0.6946; 0.3187 0.1739 0.9505; 0.4869 0.4224 0.9451; 0.3357 0.4862 0.2148; 0.4996 0.7676 0.1901; 0.3296 0.6866 0.4610; 0.5091 0.9061 0.4405; 0.3275 0.5001 0.6858; 0.5024 0.7655 0.6902; 0.3416 0.6584 0.9618; 0.4921 0.9068 0.9403; 0.6661 0.0033 0.1997; 0.8330 0.2335 0.1929; 0.6696 0.1749 0.4431; 0.8380 0.4128 0.4692; 0.6701 0.9950 0.7207; 0.8362 0.2299 0.6905; 0.6827 0.1737 0.9391; 0.8489 0.4059 0.9508; 0.6572 0.4913 0.2094; 0.8336 0.7648 0.1927; 0.6548 0.6590 0.4627; 0.8417 0.9233 0.4377; 0.6723 0.4998 0.6916; 0.8452 0.7624 0.7017; 0.6676 0.6812 0.9530; 0.8533 0.9116 0.9435"}}, "run_times": ["one phase's search with PET-MAD, and its r²SCAN+rVV10 relaxations in our DFT code, 2 runs (96 atoms): 137 to 272 s each on 8 vCPUs (AMD EPYC, Intel Xeon).", "r²SCAN+rVV10 relaxations and responses to fields and strains, for 1 phase, in our DFT code (96 atoms): 952 s on 16 vCPUs (Intel Xeon).", "the phases relaxed again in r²SCAN, in our DFT code, with steps from PET-MAD (96 atoms): 47 s on 8 vCPUs (Intel Xeon).", "r²SCAN relaxations and responses to fields and strains, for 1 phase, in our DFT code (96 atoms): 730 s on 16 vCPUs (Intel Xeon).", "the phases relaxed again in PBEsol, in our DFT code, with steps from PET-MAD (96 atoms): 48 s on 8 vCPUs (Intel Xeon).", "PBEsol relaxations and responses to fields and strains, for 1 phase, in our DFT code (96 atoms): 501 s on 16 vCPUs (Intel Xeon).", "the phases relaxed again in LDA, in our DFT code, with steps from PET-MAD (96 atoms): 46 s on 8 vCPUs (AMD EPYC).", "LDA relaxations and responses to fields and strains, for 1 phase, in our DFT code (96 atoms): 421 s on 16 vCPUs (Intel Xeon).", "HSE06 relaxations and responses to fields and strains, for 1 phase, in our DFT code (96 atoms): 4,575 s on 16 vCPUs (AMD EPYC)."]}